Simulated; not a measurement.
{"formula": "Na2SrEuF8", "space_group": "I-4m2", "property": "magnetic ground state among collinear orders", "method": {"name": "r²SCAN", "program": "dft", "known_error": "On compounds whose moments are Eu's in our tests, it told rightly whether a magnet has a net moment or is an antiferromagnet in 40 of 65, gave a net moment to 25 of the 51 antiferromagnets, and gave moments to all 6 that have no magnetic order. Its competing phases and elements may have used any of our builds. Put on one zero, their energies agreed within 0.13 meV per atom in nine of ten, but about one magnetic run in fifty ended in another state."}, "notes": ["The moments are spins alone, and a site's is that within a sphere whose radius is about 0.4 of its atom's shortest bond.", "r²SCAN puts Eu's filled 4f levels too high, which narrows the gap of a compound of divalent Eu or closes it, and its volume can be 5% too small. It also binds trivalent Eu too weakly, by about 0.6 eV for each Eu atom beyond its usual error, in our test against measurement.", "Beside the open 4f shell of trivalent Ce, Eu or Yb, the gap in r²SCAN usually opens at the 4f levels, and was 4 to 8 times too narrow in our tests on five oxides."], "caution": "Some of these results are doubtful; see the notes after them.", "values": {"magnetic_order": "ferromagnetic", "kind_of_order_is_decided_in_this_method": false, "net_moment_μB_per_formula_unit": 5.0, "magnetisation_T": 0.34, "site_moments_μB": {"Eu": 5.55, "F": [-0.07, -0.11]}, "list_of_orders_from_another_structure_or_filling": [{"order": "parallel spins", "energy_meV_per_magnetic_atom": 0}, {"order": "spins opposed in none of the Eu–Eu pairs at 5.50 Å and all at 6.81 Å", "energy_meV_per_magnetic_atom": 1.6}, {"order": "spins opposed in all of the Eu–Eu pairs at 5.50 Å and half at 6.81 Å", "energy_meV_per_magnetic_atom": 9.1}]}, "structure": {"cell": {"a": 5.5, "c": 11.174}, "sites": [["Na", "2a", 0, 0, 0], ["Na", "2c", 0, 0.5, 0.25], ["Sr", "2b", 0, 0, 0.5], ["Eu", "2d", 0, 0.5, 0.75], ["F", "16j", 0.2342, 0.2613, 0.8679]], "relaxed_in": "r²SCAN", "starting_structure": "a calculated one from the Alexandria database"}, "ground_state": {"method": "r²SCAN", "program": "dft", "energy_above_hull_meV_per_atom": 16}, "notes_on_the_results": {"notes": ["By their coarse meshes of k-points, the list's energies can be several meV off.", "The runs in the list of orders had another structure, spin state or filling of the orbitals than the ground state, so their energies don't measure the coupling of its spins.", "Its Eu has a moment of about 6 μB, which marks it as trivalent, or nearly so. The real trivalent ion has no moment in its ground state, since its orbital moment, which is left out here, cancels its spin. r²SCAN also puts its one empty majority-spin 4f level at or just above the Fermi level, which closes any real gap or makes it far too narrow.", "The magnetic order is undecided, since the lowest states are too close to rank with confidence. One of them has opposed spins and no net moment, and the values are for another.", "This is the lowest state found from ten collinear starts. The list's distances and energies, per Eu, are from rougher runs with fewer k-points, on one structure close to the final one. With the two compared states relaxed and with the full k-points, the best other state lies 1.6 meV per Eu higher.", "Parallel spins gain 50 meV per Eu on leaving the crystal's symmetry, under which the electrons share a degenerate level's orbitals equally. That comes from filling some of those orbitals rather than others, together with the distortion, and mostly from the filling if the atoms hardly move.", "Spin–orbit coupling, which the search of orders leaves out, splits an f shell's levels by itself, so the real crystal may gain nothing by distorting.", "A distortion to a lower symmetry shifts atoms by up to 0.03 Å, which is averaged out in the structure that is given. Before that averaging, Eu has 8 F (4 at 2.24 and 4 at 2.29 Å)."]}}